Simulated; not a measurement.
{"formula": "VRu5Ga4", "space_group": "P4/mmm", "property": "magnetic ground state among collinear orders", "method": {"name": "r²SCAN", "program": "dft", "known_error": "On metals of V to Ni other than oxides and halides in our tests, it told rightly whether a magnet has a net moment or is an antiferromagnet in 82 of 96, made strong magnets' net moments 14% too large on average, and gave moments to 13 of 22 that have no magnetic order. Its competing phases and elements may have used any of our builds. Put on one zero, their energies agreed within 0.13 meV per atom in nine of ten, but about one magnetic run in fifty ended in another state."}, "values": {"magnetic_order": "none", "kind_of_order_is_decided_in_this_method": true, "net_moment_μB_per_formula_unit": 0.0}, "structure": {"cell": {"a": 3.003, "c": 14.919}, "sites": [["V", "1a", 0, 0, 0], ["Ru", "1d", 0.5, 0.5, 0.5], ["Ru", "2h", 0.5, 0.5, 0.0963], ["Ru", "2h", 0.5, 0.5, 0.2974], ["Ga", "2g", 0, 0, 0.2012], ["Ga", "2g", 0, 0, 0.3997]], "relaxed_in": "r²SCAN", "starting_structure": "a calculated one from the Alexandria database"}, "ground_state": {"method": "r²SCAN", "program": "dft", "energy_above_hull_meV_per_atom": 33}, "notes_on_the_results": {"notes": ["No lower state came from starting with parallel or opposed spins."]}}